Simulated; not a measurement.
{"step": "BO* → B* + O*", "face": "δ-Ni₂Si(100)", "about": "Part of a survey of atoms and small clusters of C, B, Si and P, some with N or O, which a precursor or co-reactant might leave in the thermal atomic layer deposition of Ni2Si on itself. The slab was cut from the crystal at rev-vdW-DF2's lattice (a = 5.016, b = 3.715, c = 7.040 Å), and is 6.9 Å thick, with its lowest 44% of atoms held and Ni outermost. In rev-vdW-DF2 it had the lowest surface energy, by only 1 to 3%, of 57 endings of 9 low-index faces that aren't polar, each in its smallest cell, at chemical potentials midway between those of the film's equilibria with its two neighbouring solids. In rev-vdW-DF2's tests of this slab with Cl, CO and an adatom, a finer k-mesh than the energies' moved an energy of adsorption by up to 0.007 eV (0.5%), a wider cell (where the site was the same) by 0.009 eV (0.7%), and more held layers by 0.07 eV (5.0%), where the percentages are of those energies' mean size. The film is taken to be this form of the crystal, though it may grow in another, or be amorphous.", "method": "Plane-wave PAW DFT in our DFT code. rev-vdW-DF2 made the structures and vibrations, from starts that learned potentials proposed, and r²SCAN+rVV10, optB88-vdW and RPBE are single points on those structures. optB88-vdW is close kin to rev-vdW-DF2, so their agreement shows little, and RPBE has no dispersion, so it binds large fragments too weakly. A star marks what is adsorbed. Each fragment is alone in its cell on a clean face, where a film that grows is crowded and rough. Energies are electronic, with no zero-point energy unless they say so. The slab is Ni48Si24, with its lowest 32 atoms held, in a cell of 1.05 nm² by 22.5 Å, with a dipole correction. Its k-mesh is 2×2 shifted for structures and 3×3 for energies, which are extrapolated from a Gaussian smearing of 0.2 eV. Each energy had a search for lower electronic states. rev-vdW-DF2's also tested for a magnet, and the other methods have spin only where it found one. Wavenumbers are with the slab held still, so by the reduced mass the stretch of a bond to one of its atoms is too low, by up to about half where that atom is much the lighter. Reactants and products are each at their lowest found, and apart, from runs that aren't among those timed here. Atoms count as bonded within 1.22 times the sum of their covalent radii plus 0.1 Å, and hollows of different stacking aren't told apart.", "search": "The learned potential PET-MAD began 18 scans and 40 guesses with the bonds half made, and refined the lowest, which it also tried at 24 other places. Another learned potential climbed from 32 copies of the lowest tops. DFT tried 1 of the lowest paths, and a lower one may exist. Moves between sites and conformers are taken to be faster than the step. One calculator jumped between all these structures, which is the likely cause of any warning on its trajectory's energy.", "known_errors": ["Against 15 barriers of small molecules on Ru, Rh, Ir and NiAl, derived from measurements (three are those of functionals that match molecular beams, one of them RPBE), the mean absolute error was 0.41 eV (46% of the mean size) in rev-vdW-DF2, 0.50 (55%) in r²SCAN+rVV10, 0.35 (39%) in optB88-vdW and 0.16 (18%) in RPBE. On average rev-vdW-DF2 put the 7 from the gas 0.56 eV (77%) too low, the 5 splittings on the surface 0.29 eV (31%) too low and the 3 recombinations 0.28 eV (22%) too high. In rev-vdW-DF2, 29 differences between them of over 0.2 eV (0.87 on average) were 58% off, and 86% had the right sign. So rev-vdW-DF2 missed our pass mark (0.2 eV and 25%, with differences under 50% off and 85% right in sign). RPBE met it. Trends between faces are barely tested. No measured case had a halogen, a precursor or a large ligand, or was on Mo or a silicide.", "No measured case had B, Si, P, a bare cluster or a C–C scission, and the error in an energy of formation grows with each atom.", "A random 162 steps were searched again on PET-MAD alone, about three times as hard and from another seed. In rev-vdW-DF2 its top was over 0.1 eV lower (about 14% of a typical barrier) in 24, and that much higher in 11. Only 10 of the lower ones were converged saddles that lead to the products, and those were at most 0.5 eV lower.", "As a test of the program alone, VASP made r²SCAN+rVV10 single points on the same structures for 1099 steps of smaller fragments without spin. Its barriers differed from our DFT code's by a mean 0.004 eV (0.6% of their mean size), and by at most 0.03."], "outcome": "The top is a saddle that was converged on DFT's forces, with a negative curvature along its mode. DFT relaxations from its two sides gave the structures before and after it. Those could stop at 0.05 eV/Å, so either may be a shelf and no true minimum.", "top_above_the_reactants_eV": {"rev-vdW-DF2": 2.06, "r²SCAN+rVV10": 2.04, "optB88-vdW": 2.13, "RPBE": 2.16, "range": "0.12 eV, 6% of their mean size (0.09 eV without RPBE)"}, "reaction_energy_eV": {"rev-vdW-DF2": 1.42, "r²SCAN+rVV10": 1.4, "optB88-vdW": 1.41, "RPBE": 1.42, "range": "0.02 eV, 1% of their mean size (0.02 eV without RPBE)", "signs": "agree"}, "rates": {"about": "By transition-state theory, at kT/h over the highest in free energy of the top and the two sides, with no tunnelling, diffusion or count of equivalent paths. Where two fragments meet, a constant is per site, and is to be multiplied by both coverages. The adsorbate's atoms vibrate harmonically on a rigid slab, with imaginary modes and those under 50 cm⁻¹ raised to that, which understates the entropy of what is loosely bound.", "°C": [200, 300, 400], "forward": {"rev-vdW-DF2_zero_point_change_to_the_top_eV": -0.04, "rev-vdW-DF2_prefactor_over_the_top_at_300_°C_per_s": "1.9e+12", "log10_rate_constant_per_s": {"rev-vdW-DF2": [-9.3, -5.5, -2.9], "r²SCAN+rVV10": [-9.0, -5.3, -2.7], "optB88-vdW": [-10.1, -6.2, -3.4], "RPBE": [-10.4, -6.4, -3.6], "range": [1.4, 1.1, 0.9], "range_without_RPBE": [1.1, 0.9, 0.7]}}, "backward": {"rev-vdW-DF2_zero_point_change_to_the_top_eV": -0.02, "rev-vdW-DF2_prefactor_over_the_top_at_300_°C_per_s": "6.0e+12", "log10_rate_constant_per_s": {"rev-vdW-DF2": [6.2, 7.4, 8.2], "r²SCAN+rVV10": [6.2, 7.3, 8.2], "optB88-vdW": [5.3, 6.7, 7.6], "RPBE": [5.1, 6.5, 7.4], "range": [1.1, 0.9, 0.8], "range_without_RPBE": [0.9, 0.7, 0.6]}}}, "in_rev-vdW-DF2": {"apart": {"BO*": "B to 2 Ni and 1 Si; O to 1 Ni", "B*": "B to 3 Ni and 3 Si", "O*": "O to 1 Ni and 1 Si"}, "along_the_path": {"before": {"eV_against_the_top_on_the_structures_mesh": -2.05, "parting_B1–O2_Å": 1.26, "bonded": "B to 2 Ni and 1 Si; O to 1 Ni"}, "top": {"eV_against_the_top_on_the_structures_mesh": 0.0, "parting_B1–O2_Å": 2.31, "bonded": "B to 3 Ni and 1 Si; O to 1 Ni and 1 Si"}, "after": {"eV_against_the_top_on_the_structures_mesh": -0.05, "parting_B1–O2_Å": 2.79, "bonded": "B to 3 Ni and 1 Si; O to 1 Ni and 1 Si"}}, "at_the_top": {"bonds_to_the_slab_Å": {"B1–Ni(s)": [1.86, 1.89, 2.09], "B1–Si(s)": [2.13], "O2–Si(s)": [1.64], "O2–Ni(s)": [1.96]}, "bader_charge_e": -1.35, "bader_charges_e": {"B1": -0.08, "O2": -1.28}, "work_function_eV": {"clean": 4.95, "with_it": 5.34}, "d_band_centre_of_the_bonded_atoms_when_clean_eV": -1.52, "largest_move_of_a_slab_atom_Å": 0.28, "wavenumbers_cm-1": "110i 233 350 432 631 674", "structure_Å": "B1 0.00 0.00 0.56; O2 0.22 -2.27 0.95; Ni(s) -0.53 -0.58 -1.38; Si(s) 1.08 1.16 -0.86; Ni(s) -1.19 1.33 0.03; Ni(s) 1.50 -1.05 0.11; Si(s) -0.13 -2.83 -0.55"}}, "run_times": ["a search for a fragment's poses with the learned potential PET-MAD (74 atoms): 159 s on 16 vCPUs (Intel Xeon).", "a search for a step's saddles with the learned potential PET-MAD (74 atoms): 1,122 s on 16 vCPUs (Intel Xeon).", "rev-vdW-DF2 search for a saddle and its ends in our DFT code, with the learned potential PET-MAD choosing the steps (74 atoms): 587 s on 16 vCPUs (Intel Xeon).", "rev-vdW-DF2 relaxation of a slab in our DFT code (72 atoms): 23 s on 16 vCPUs (AMD EPYC).", "rev-vdW-DF2 single point on a slab in our DFT code, with a search for lower electronic states, 3 runs (72 to 74 atoms): 21 to 256 s each on 16 vCPUs (AMD EPYC).", "r²SCAN+rVV10 single point on a slab in our DFT code, with a search for lower electronic states, 2 runs (72 to 74 atoms): 89 to 215 s each on 16 vCPUs (AMD EPYC, Intel Xeon).", "optB88-vdW single point on a slab in our DFT code, with a search for lower electronic states, 2 runs (72 to 74 atoms): 32 to 45 s each on 16 vCPUs (AMD EPYC).", "RPBE single point on a slab in our DFT code, with a search for lower electronic states, 2 runs (72 to 74 atoms): 26 to 49 s each on 16 vCPUs (AMD EPYC).", "searches for saddles and their ends with a learned potential, and not DFT (74 atoms): 34 s on one shared H100.", "rev-vdW-DF2 force constants of an adsorbate by finite differences in our DFT code (74 atoms): 315 s on 16 vCPUs (Intel Xeon)."]}